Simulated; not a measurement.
{"formula": "CsYGeBr6", "space_group": "P312", "property": "electric field gradients and quadrupole couplings", "method": {"name": "r²SCAN+rVV10", "program": "dft", "known_error": "In our tests on 74 crystals, 83 quadrupole couplings of various elements lay typically 10% from the measured ones, and within 25% four times in five, though small ones can be far off."}, "notes": ["The gradients are for atoms at rest. Vzz is the tensor's principal value of largest size. A coupling is the size of eQVzz/h, for the isotope's tabulated quadrupole moment Q (Stone, IAEA, INDC(NDS)-0833, 2021).", "The remaining notes are on the crystal's structure and ground state.", "The gap of a halide in r²SCAN+rVV10 is typically 25 to 35% too narrow, by our tests."], "caution": "Some of these results are doubtful; see the notes after them.", "values": {"sites": {"Cs": {"Vzz_1e21_V_per_m2": -4.0, "asymmetry": 0.0, "isotope": "133Cs", "quadrupole_coupling_size_MHz": 0.332, "highest_NQR_line_MHz": 0.071}, "Y": {"Vzz_1e21_V_per_m2": -0.133, "asymmetry": 0.0}, "Ge": {"Vzz_1e21_V_per_m2": -0.45, "asymmetry": 0.0, "isotope": "73Ge", "quadrupole_coupling_size_MHz": 2.12, "highest_NQR_line_MHz": 0.353}, "Br": {"Vzz_1e21_V_per_m2": -12.3, "asymmetry": 0.81, "Vzz_axis": "at 89° to its shortest bond (to Y)", "isotope": "79Br", "quadrupole_coupling_size_MHz": 91.7, "highest_NQR_line_MHz": 50.6}}}, "structure": {"cell": {"a": 7.22, "c": 7.917}, "sites": [["Cs", "1a", 0, 0, 0], ["Y", "1d", "1/3", "2/3", 0.5], ["Ge", "1f", "2/3", "1/3", 0.5], ["Br", "6l", 0.0003, 0.3713, 0.296]], "relaxed_in": "r²SCAN+rVV10", "starting_structure": "a calculated one from the Alexandria database"}, "ground_state": {"method": "r²SCAN+rVV10", "program": "dft", "energy_above_hull_meV_per_atom": 44, "magnetic_order": "none"}, "notes_on_the_results": {"notes": ["By Löwdin's projections, Br's p orbital along the axis of Vzz holds 1.89 electrons, and the two across it 1.74 each on average. These counts move charge from anions to cations, so they compare only between sites with like neighbours, and to about 0.03 electron. In our tests an imbalance of under 0.2 electron followed the gradient poorly.", "Where the asymmetry is near 1, Vzz's sign and axis say little."]}, "run_times": {"this_property": ["r²SCAN+rVV10 single point with electric field gradients (9 atoms, 5×5×5 k-mesh): 24 s on 4 vCPUs (Intel Xeon).", "r²SCAN+rVV10 single point (9 atoms, 5×5×5 k-mesh): 31 s on 4 vCPUs (Intel Xeon).", "Together these used 3.7 vCPU-minutes."]}}